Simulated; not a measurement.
{"material": "amorphous Hf₀.₇Ga₀.₃O₁.₃₅N₀.₃₄ on 4H-SiC", "family": "amorphous insulators on GaN and silicon carbide", "design": {"channel": "4H-SiC", "host": "Hf", "guest": "Ga", "share": 0.3, "nitrogen": 0.2}, "what": "one cell of amorphous Hf₀.₇Ga₀.₃O₁.₃₅N₀.₃₄", "formula": "Ga12Hf28N14O53", "method": "Quenched from the melt with the learned potential PET-MAD, which also gave the vibrations, and relaxed with its cell in r²SCAN (our DFT code). The gap with vibrations is from one snapshot, so its difference from the gap at rest is noisy. A gap is at Γ. It passes over one filled level for every 20 anions, and up to as many empty ones that are spread over fewer than ten atoms. The optical permittivity is from r²SCAN in VASP.", "check_against_measurements": {"summary": "Barriers for holes were compared with 18 photoemission values from three groups, mostly of simple oxides on GaN. A change of insulator within one group's values was 0.63 eV off, against 1.03 eV for predicting no change, but among the metal oxides alone it was hardly better than predicting no change. Barriers for electrons failed the same check (1.6 eV off, no better than no change), and oxynitrides, the interface's own dipole and the other properties are unchecked.", "properties": {"barrier for holes": {"bar": "missed, with an error in a change of 0.63 eV, where 0.5 was allowed and predicting no change gives 1.03", "least_change_taken_as_resolved": "0.65 eV"}}, "failed": {"barrier for electrons": "an error in a change of 1.63 eV, against a bar of 0.50 and 1.60 for predicting no change"}}, "known_limit": "Against 12 measured cases on GaN and SiC, ten of this method's conduction edges were within about 0.8 eV, as often high as low. MgO's was about 3 eV too low, and that of an oxide of Al and Ti 1.5 eV too high. So a change in the barrier for electrons between insulators was no better than predicting none.", "caveats": ["By our own rule, a cell is partly crystallised if its cations' strongest Bragg peak is over half a perfect crystal's. Glassy ones have 0.15 to 0.4 of it, and some lie between.", "The hybrid's gaps of these glasses can miss those of real films by about 2 eV either way. Silica's is 9.9 eV against a measured 8.9 (Afanas'ev and Stesmans, 2000), and MgO's barriers on GaN are 2.3 eV for holes and 0.1 for electrons, against a measured 1.2 and 2.8 (Supardan and colleagues, 2019)."], "quench_ps": 14.1, "partly_crystallised": false, "density_g_cm3": 8.713, "optical_permittivity_zz": 4.66, "gap_ev": {"r2scan": 3.556, "hse06": 4.462, "dielectric_dependent_pbe0": 4.897, "dielectric_dependent_pbe0_with_vibrations": 4.605}, "cations": {"Ga": {"anions_around": 4.25, "median_bond_angstrom": 1.915}, "Hf": {"anions_around": 6.536, "median_bond_angstrom": 2.139}}, "largest_force_left_ev_angstrom": 0.047, "structure_from_learned_potential": {"lattice_angstrom": [[11.063, 0.0, 0.0], [0.0, 11.063, 0.0], [0.0, 0.0, 11.063]], "sites_fractional": [["O", 0.4275, 0.475, 0.2446], ["O", 0.7137, 0.8878, 0.5588], ["O", 0.5671, 0.1448, 0.5561], ["O", 0.2846, 0.0254, 0.8885], ["N", 0.3023, 0.5792, 0.7247], ["O", 0.0421, 0.1697, 0.4043], ["Ga", 0.3749, 0.7085, 0.8022], ["Hf", 0.2433, 0.5717, 0.5432], ["Hf", 0.7231, 0.991, 0.1417], ["Ga", 0.1688, 0.6092, 0.8466], ["Ga", 0.0421, 0.3879, 0.7295], ["Ga", 0.9384, 0.8398, 0.9333], ["Hf", 0.4888, 0.6367, 0.3027], ["N", 0.024, 0.5521, 0.7938], ["O", 0.4819, 0.4308, 0.879], ["O", 0.4334, 0.3964, 0.6087], ["Hf", 0.0677, 0.533, 0.2393], ["O", 0.0918, 0.9863, 0.2433], ["O", 0.1803, 0.4179, 0.6242], ["Hf", 0.1228, 0.3349, 0.0263], ["O", 0.6882, 0.8244, 0.0731], ["O", 0.9751, 0.9186, 0.4882], ["Hf", 0.6272, 0.5711, 0.8333], ["Ga", 0.0091, 0.7522, 0.4511], ["O", 0.5648, 0.6513, 0.664], ["O", 0.8679, 0.5753, 0.2521], ["N", 0.2663, 0.7202, 0.932], ["O", 0.3496, 0.0507, 0.4773], ["N", 0.0372, 0.7327, 0.2832], ["Hf", 0.8681, 0.1756, 0.8782], ["Hf", 0.5611, 0.8338, 0.6614], ["Hf", 0.6591, 0.2036, 0.3847], ["O", 0.5176, 0.8168, 0.258], ["Hf", 0.3269, 0.5378, 0.0925], ["O", 0.1938, 0.165, 0.0712], ["N", 0.6285, 0.0243, 0.3214], ["N", 0.9827, 0.8165, 0.7727], ["O", 0.3674, 0.1172, 0.2335], ["Hf", 0.5169, 0.8146, 0.0516], ["O", 0.4442, 0.2861, 0.0979], ["O", 0.929, 0.4106, 0.5576], ["N", 0.8949, 0.6592, 0.5325], ["Hf", 0.1702, 0.1315, 0.7622], ["Hf", 0.7152, 0.0619, 0.6396], ["O", 0.7096, 0.1666, 0.9869], ["O", 0.1701, 0.3044, 0.8445], ["Hf", 0.3295, 0.3954, 0.7735], ["O", 0.2643, 0.2904, 0.427], ["Ga", 0.9904, 0.9407, 0.6619], ["O", 0.2882, 0.8595, 0.3541], ["O", 0.3297, 0.904, 0.0995], ["Ga", 0.917, 0.6713, 0.7059], ["O", 0.4928, 0.8629, 0.488], ["O", 0.3266, 0.2128, 0.7034], ["Hf", 0.4389, 0.9802, 0.3247], ["N", 0.6153, 0.9676, 0.7678], ["O", 0.479, 0.6431, 0.1096], ["O", 0.2282, 0.6473, 0.1878], ["O", 0.657, 0.4487, 0.6971], ["N", 0.6452, 0.6327, 0.3959], ["O", 0.0139, 0.4861, 0.0624], ["Hf", 0.8839, 0.5183, 0.9278], ["N", 0.5426, 0.0062, 0.0613], ["O", 0.79, 0.1888, 0.516], ["O", 0.8825, 0.0565, 0.7173], ["O", 0.7216, 0.2816, 0.235], ["O", 0.1598, 0.9848, 0.6451], ["Hf", 0.0296, 0.0676, 0.0851], ["Hf", 0.3493, 0.3067, 0.2641], ["Hf", 0.5808, 0.3127, 0.9856], ["Hf", 0.786, 0.3323, 0.646], ["N", 0.7896, 0.6339, 0.8159], ["O", 0.9073, 0.7046, 0.0281], ["Ga", 0.8874, 0.7308, 0.1915], ["Hf", 0.6691, 0.8357, 0.3914], ["O", 0.3762, 0.838, 0.691], ["Ga", 0.5933, 0.0581, 0.9012], ["O", 0.699, 0.4048, 0.479], ["Ga", 0.2333, 0.8815, 0.9489], ["O", 0.247, 0.4752, 0.9419], ["O", 0.1682, 0.7407, 0.5337], ["O", 0.9612, 0.3818, 0.317], ["Ga", 0.8836, 0.2717, 0.2083], ["Hf", 0.8313, 0.5257, 0.4224], ["O", 0.4035, 0.5952, 0.4612], ["Hf", 0.4027, 0.2206, 0.5385], ["O", 0.1292, 0.5093, 0.4122], ["N", 0.8935, 0.3479, 0.8124], ["O", 0.8703, 0.9806, 0.0114], ["O", 0.7034, 0.4565, 0.9676], ["O", 0.8012, 0.8545, 0.2674], ["O", 0.5261, 0.7339, 0.8761], ["O", 0.0657, 0.2282, 0.6452], ["Hf", 0.5615, 0.5122, 0.5471], ["O", 0.0886, 0.8863, 0.0332], ["O", 0.0403, 0.0953, 0.888], ["O", 0.8807, 0.0872, 0.2308], ["Hf", 0.2829, 0.8917, 0.5438], ["Hf", 0.0803, 0.3212, 0.4748], ["Ga", 0.9798, 0.0305, 0.362], ["N", 0.2099, 0.4032, 0.1773], ["N", 0.9559, 0.2421, 0.0563], ["O", 0.7139, 0.204, 0.7587], ["Hf", 0.3744, 0.1027, 0.0429], ["O", 0.4787, 0.1828, 0.9014], ["O", 0.4952, 0.2828, 0.3821], ["Hf", 0.1799, 0.8303, 0.2114]]}, "structure_after_r2scan": {"lattice_angstrom": [[11.055, 0.323, -0.335], [0.323, 11.069, 0.089], [-0.335, 0.089, 10.733]], "sites_fractional": [["O", 0.431, 0.4892, 0.2289], ["O", 0.7424, 0.8636, 0.5958], ["O", 0.5663, 0.1406, 0.5384], ["O", 0.2978, 0.0296, 0.8945], ["N", 0.2765, 0.5851, 0.719], ["O", 0.0668, 0.1635, 0.4038], ["Ga", 0.3726, 0.7018, 0.7889], ["Hf", 0.234, 0.5611, 0.5339], ["Hf", 0.7302, 0.995, 0.1589], ["Ga", 0.1391, 0.6511, 0.816], ["Ga", 0.0325, 0.3919, 0.7269], ["Ga", 0.9576, 0.8455, 0.9343], ["Hf", 0.4687, 0.6594, 0.3037], ["N", 0.0057, 0.5558, 0.7823], ["O", 0.4652, 0.4598, 0.9134], ["O", 0.4187, 0.3932, 0.625], ["Hf", 0.0673, 0.5518, 0.2217], ["O", 0.0989, 0.9804, 0.2607], ["O", 0.1712, 0.4133, 0.6261], ["Hf", 0.1184, 0.3375, 0.0257], ["O", 0.7159, 0.8139, 0.081], ["O", 0.9699, 0.9197, 0.4899], ["Hf", 0.6105, 0.5548, 0.8232], ["Ga", 0.9997, 0.7561, 0.4348], ["O", 0.5267, 0.6277, 0.6596], ["O", 0.8615, 0.5858, 0.2419], ["N", 0.2672, 0.7211, 0.9215], ["O", 0.3531, 0.038, 0.488], ["N", 0.0328, 0.7417, 0.2659], ["Hf", 0.8705, 0.1694, 0.8832], ["Hf", 0.5922, 0.8089, 0.6907], ["Hf", 0.6533, 0.2156, 0.3831], ["O", 0.5517, 0.821, 0.2608], ["Hf", 0.3299, 0.5492, 0.0657], ["O", 0.2, 0.1676, 0.0844], ["N", 0.6386, 0.0424, 0.3188], ["N", 0.0023, 0.7976, 0.772], ["O", 0.3878, 0.1243, 0.2551], ["Hf", 0.5399, 0.8182, 0.0544], ["O", 0.4442, 0.2839, 0.1116], ["O", 0.9223, 0.4191, 0.5601], ["N", 0.8713, 0.6759, 0.505], ["Hf", 0.1722, 0.1283, 0.7638], ["Hf", 0.7161, 0.0462, 0.6355], ["O", 0.7141, 0.1673, 0.9923], ["O", 0.1715, 0.2956, 0.848], ["Hf", 0.3155, 0.3965, 0.7826], ["O", 0.2602, 0.2993, 0.4275], ["Ga", 0.9997, 0.9323, 0.6644], ["O", 0.3259, 0.8264, 0.3555], ["O", 0.3451, 0.91, 0.1122], ["Ga", 0.8915, 0.679, 0.6901], ["O", 0.5385, 0.8564, 0.4977], ["O", 0.3211, 0.2066, 0.7042], ["Hf", 0.4696, 0.9757, 0.3441], ["N", 0.6127, 0.9688, 0.7697], ["O", 0.4639, 0.6687, 0.1108], ["O", 0.2215, 0.6495, 0.1729], ["O", 0.651, 0.429, 0.6919], ["N", 0.6342, 0.6175, 0.4017], ["O", 0.9923, 0.4753, 0.0612], ["Hf", 0.8772, 0.5315, 0.9159], ["N", 0.5542, 0.0058, 0.057], ["O", 0.7926, 0.1756, 0.512], ["O", 0.8866, 0.0408, 0.7251], ["O", 0.6942, 0.2943, 0.2037], ["O", 0.1617, 0.9769, 0.6503], ["Hf", 0.0461, 0.0706, 0.0943], ["Hf", 0.3522, 0.3254, 0.2659], ["Hf", 0.5946, 0.3185, 0.0228], ["Hf", 0.791, 0.3205, 0.6422], ["N", 0.7557, 0.653, 0.7908], ["O", 0.9244, 0.7015, 0.0132], ["Ga", 0.8673, 0.741, 0.1723], ["Hf", 0.7015, 0.7939, 0.4199], ["O", 0.3915, 0.8335, 0.6819], ["Ga", 0.5917, 0.0745, 0.895], ["O", 0.7026, 0.3921, 0.4689], ["Ga", 0.2561, 0.8835, 0.9572], ["O", 0.2222, 0.4779, 0.934], ["O", 0.1624, 0.7385, 0.5197], ["O", 0.928, 0.3683, 0.3241], ["Ga", 0.8669, 0.2734, 0.1976], ["Hf", 0.8225, 0.5174, 0.408], ["O", 0.3863, 0.5793, 0.4485], ["Hf", 0.3948, 0.2171, 0.5434], ["O", 0.0996, 0.511, 0.4043], ["N", 0.8944, 0.3445, 0.8148], ["O", 0.8849, 0.9797, 0.0168], ["O", 0.7093, 0.4547, 0.9646], ["O", 0.8075, 0.8577, 0.2878], ["O", 0.5278, 0.7315, 0.8752], ["O", 0.0524, 0.2273, 0.6425], ["Hf", 0.5462, 0.485, 0.5317], ["O", 0.1082, 0.8884, 0.0357], ["O", 0.0495, 0.0923, 0.8935], ["O", 0.8754, 0.0972, 0.2389], ["Hf", 0.2816, 0.8861, 0.5421], ["Hf", 0.0717, 0.3199, 0.4714], ["Ga", 0.9813, 0.038, 0.3715], ["N", 0.2071, 0.4159, 0.1733], ["N", 0.9564, 0.2374, 0.0603], ["O", 0.7191, 0.1926, 0.7519], ["Hf", 0.3856, 0.1092, 0.0571], ["O", 0.4831, 0.2073, 0.9109], ["O", 0.493, 0.3232, 0.4075], ["Hf", 0.1877, 0.8261, 0.2156]]}, "run_times": ["r²SCAN and HSE06 on the channel's crystal in our DFT code (8 atoms): 8 s on 16 vCPUs (Intel Xeon).", "melt, quench and vibrations of the glass with PET-MAD, 6 runs (107 atoms): 1,908 to 2,082 s each on 4 vCPUs (AMD EPYC).", "r²SCAN relaxation of the glass in our DFT code, 6 runs (107 atoms): 168 to 627 s each on 16 vCPUs (AMD EPYC, Intel Xeon).", "levels of the glass in our DFT code, once with HSE06 and twice with dielectric-dependent PBE0, 6 runs (107 atoms): 485 to 1,202 s each on 16 vCPUs (AMD EPYC, Intel Xeon).", "melt and quench of the insulator on the channel with PET-MAD, 10 runs (278 atoms): 1,210 to 4,407 s each on 16 vCPUs (AMD EPYC).", "r²SCAN relaxation of the stack in our DFT code, 10 runs (374 atoms): 203 to 678 s each on 16 vCPUs (AMD EPYC, Intel Xeon)."]}